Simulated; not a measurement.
{"film": "amorphous In–Ga–Zn oxide (In:Ga:Zn = 3:1:1)", "defect": "one Cl in place of an O", "series": "Cl atoms in place of O in amorphous In–Ga–Zn oxide (In:Ga:Zn = 3:1:1), from site to site", "method": "Plane-wave PAW DFT in our DFT code, at the one k-point (¼, ¼, ¼) and at the film's own fixed lattice. r²SCAN found the structures, with the middle of a smooth cutoff at 330 eV in the searches and then at 540 eV. HSE06, DD-PBE0 and HISS are single points at those structures, at 510 eV. DD-PBE0 has 1/ε∞ = 0.26 of exact exchange, by the film's calculated ε∞, and HISS is a double range-separated hybrid. An even number of electrons was relaxed without spin, and then tested for a lower magnetic state in r²SCAN, but not in the hybrids. \"HSE06, relaxed\" is no single point, but has each structure converged again in HSE06. At each charge DFT relaxed starting structures about the site. Where a first round of those gave a form of the wanted sort, with an even number of electrons, a learned potential proposed more. The lowest form of that sort was taken, which needn't be the lowest in the cell. Where hops were searched, it then settled, step by step, into any lower minimum that it reaches with its charge kept, either over less than 0.2 eV or, if that minimum is no hop away, by a way no higher than its lowest hop. The film wasn't annealed about it. At +1 it's the ion Cl⁻ at the chosen O's site, or within 2.5 Å of it. At −1, r²SCAN searched for a form that traps two further electrons on metals, of which one lies within 4.2 Å of that site or of the ion. Where there is none, or the level (+1/−1) lies over the conduction edge, it's a shallow donor as far as this search shows, and any such trap is at most metastable. Its starts had the ion at or beside its site, so that form and level are for an ion that has had no time to diffuse away. Parting into a neutral vacancy and a distant ion is often lower, and is estimated apart, where both were calculated. That adds the vacancy's formation energy to that of the added ion that is its cell's lowest in r²SCAN, with no interaction or barrier. Charge 0 wasn't searched, since all three traps of one electron that we tested gave it to the band in a larger cell. A formation energy has the Fermi level at the same method's conduction edge, counts Cl from ½Cl₂ and O from ½O₂ at rest, and has Kumagai and Oba's correction for a charge's images. A level (q/q′) is the Fermi level at which those charges' lowest forms tie. Unless they say otherwise, levels are counted from the same method's conduction edge in the perfect cell, with its atoms at rest, so a positive one is in the band. The valence edge is that cell's highest filled level, and a level under it means that the holes would rather be in the band. Two charges' forms may lie at different places, and what is calculated from both then includes the energy of that move. The edges are from a 2×2×2 mesh through Γ. Electrons that spread over more than a quarter of the atoms are the band's, and give no value. Atoms' charges and spins, lengths and harmonic wavenumbers are r²SCAN's, the last with all but the defect's own atoms held. A free energy adds the ideal gases, those atoms' modes and an O₂'s spin states, less the chosen O's three modes for each O of the film that those atoms include or replace, and no other change in the film's vibrations or edges. To see whether the glass itself had relaxed, each of r²SCAN's forms was undone and relaxed, which can miss a gain. A form one hop away wasn't, and may include one. It's the end of a hop that was recorded, and others may end lower. In, Ga and Zn count as bonded to O, F or N within 2.65, 2.35 and 2.5 Å, and to Cl within 0.35 more. Two anions are bonded within 2.1 Å, or 2.3 with Cl. A metal's count of O leaves out an added O₂. Its bond to O is broken or made if it passes that length by 0.15 Å on both sides. Coordinates are in Å from the middle of the defect's anions, or from the O that has most of a lone hole, as are a form's distances to the chosen site and to other forms. The film's change leaves out any atom that is added or taken out, with its bonds.", "film's_making": "The film is modelled by 8 cubic, periodic and stoichiometric cells of 168 atoms, with no surface and no hydrogen of their own. A learned potential cooled each from a melt, at 10 K/ps from 1,900 to 700 K, at no pressure. r²SCAN relaxed the cells to zero pressure, though a cube keeps a shear stress of about 1 GPa, and aged them: it put a vacancy (neutral, and +2) or a proton at each O, or a hydride beside each metal atom, relaxed, undid that and relaxed again, and kept any form that was over 0.04 eV lower with no O–O or metal–metal bond. A wider search can still find lower ones. A sputtered or ALD film isn't made so, and its structure may differ.", "known_errors": "At 30 sites of ten such defects in three compositions, r²SCAN's search was repeated with up to twice the starts and other random shakes. Of their 55 forms, 51 kept their energy within 0.05 eV. The other four differed by 0.3 to 0.5 eV (20 to 35% of r²SCAN's mean gap), two each way, so a search can miss a lower form. The two that fell were among the five traps beside F or Cl, so the level (+1/−1) may well be too high, there by 0.15 eV. In cells four times as large, relaxed again in r²SCAN at the lower cutoff and with no new search, 55 formation energies moved by 0.13 eV, and 39 levels by 0.12 (root mean squares; both about 9% of that gap). Those of charged added O, of two holes and of two trapped electrons moved by up to 0.5. At the same structures, 16 r²SCAN levels differed in VASP by 0.04 eV, and 47 formation energies by 0.08 (root mean squares; 3 and 6% of that gap). At 15 sites this defect's formation energy at +1 was higher there, by 0.13 eV (9%) on average, for a reason that we haven't traced. From each method's conduction edge, 27 two-electron levels of added O, and of N, F or Cl in an O's place, lay on average 0.60 eV higher in r²SCAN than in the RPA with G₀W₀'s edge, and 0.42 higher in HSE06 (20 and 14% of G₀W₀'s gap). DD-PBE0's and HISS's differed from the RPA's by 2 and 4% of it (root mean squares).", "lab_check": "No energy or level of this defect in an amorphous film was compared with a measurement, so those and their trends with composition are unchecked. In crystals, the enthalpies of making ZnCl₂, GaCl₃ and InCl₃ from their metals' oxides and Cl₂, with O₂ given off, were compared with measured ones, at 298 K and with r²SCAN's harmonic modes. HSE06's were 0.06 eV off for each Cl (a root mean square; 25% of these small enthalpies), within our bar of 0.2 eV, r²SCAN's 28%, DD-PBE0's 24% and HISS's 9%. HSE06's changes between metals were off by 12% of the measured changes, within our bar of 50%. None has dispersion, which would lower these open crystals, so errors may cancel there. HSE06's gap of amorphous InGaZnO₄ is 21% under measured ones, and DD-PBE0's and HISS's are 8 to 9% over.", "cell": {"atoms": "In42 Ga14 Zn14 O98", "side_Å": 13.01, "film's_density_g/cm³": 6.27}, "site": "cell 4, site 144 (InZn3), an O that was chosen at random, apart from its cell's others", "that_O_in_the_perfect_film": {"its_metals_(and_how_many_O_each_has)": "Zn at 1.96 Å (4 O), Zn at 2.06 Å (5 O), In at 2.08 Å (5 O), Zn at 2.14 Å (4 O)", "Bader_charge_e": -1.26, "electron's_potential_energy_over_the_mean_at_O_eV": 0.15, "atoms_within_3.5_Å_of_it_xyz": "O 0.00 0.00 0.00; Zn -0.48 -0.89 -1.68; Zn 1.67 -0.32 1.17; In -1.28 0.06 1.64; Zn 1.15 1.79 -0.19; O 2.71 0.53 -0.29; O 0.45 0.29 2.78; O -1.41 -2.24 1.13; O 0.03 2.42 -1.59; O 1.07 -0.39 -2.90; O -1.62 2.21 1.71; O -2.46 -0.72 -2.04; Zn 2.64 -0.90 -1.75; O 2.08 -2.08 1.79"}, "cell's_gap_eV": {"r²SCAN": 1.3, "HSE06": 2.39, "DD-PBE0": 3.17, "HISS": 3.3, "HSE06, relaxed": 2.48}, "calculated_static_permittivity_in_the_correction": 13.9, "charges": [{"charge": "+1", "starting_structures": "26, of which 1 went to another place or bonding", "it_is": "a chloride ion", "its_anions": [{"atom": "Cl", "its_metals_(and_how_many_O_each_has)": "Zn at 2.30 Å (3 O), In at 2.48 Å (4 O), Zn at 2.56 Å (4 O)", "Bader_charge_e": -0.63}], "from_the_chosen_site_Å": 0.4, "film's_change": {"furthest_move": "Zn by 0.73 Å", "move_over_0.5_Å": "2 Zn", "bonds_made": "1 Zn–O"}, "atoms_within_3.5_Å_xyz": "Cl 0.00 0.00 0.00; Zn -0.31 -1.13 -1.98; In -1.09 -0.08 2.23; Zn 2.06 -0.26 1.49; O 0.50 2.41 -1.36; Zn 2.04 2.09 -0.22; O -1.10 -2.32 1.43; O 3.04 0.39 -0.04; O 0.80 0.21 2.99; O 1.35 -0.49 -2.77; O -1.30 2.06 2.01; O -2.28 -0.85 -2.04; Zn 1.29 1.46 -2.82; Zn 2.91 -0.99 -1.55", "its_own_atoms'_wavenumbers_cm⁻¹": [307, 214, 124], "formation_energy_eV": {"r²SCAN": 0.76, "HSE06": 0.96, "DD-PBE0": 1.28, "HISS": 1.28, "HSE06, relaxed": 1.01}, "of_which_the_images'_correction_in_r²SCAN_eV": 0.08, "to_add_for_a_free_energy_eV": {"against": "1 bar of Cl₂ and 0.2 bar of O₂", "100 °C": -0.04}}, {"charge": "−1", "starting_structures": "45, of which 34 shared their charge with a band, or had no bond to hold it", "it_is": "a chloride ion, with two electrons trapped near it", "its_anions": [{"atom": "Cl", "its_metals_(and_how_many_O_each_has)": "Zn at 2.45 Å (3 O), Ga at 2.46 Å (4 O), In at 2.55 Å (4 O)", "Bader_charge_e": -0.63}], "trapped_electrons": {"of_the_highest_filled_level": "In with 3 O has 28% (and gains 0.81 e), In with 5 O has 8% (and gains 0.23 e)", "closest_of_those_metals": "In–In at 2.87 Å, against 3.28 in the perfect film"}, "from_the_chosen_site_Å": 1.82, "film's_change": {"furthest_move": "O by 1.74 Å", "move_over_0.5_Å": "5 O, 1 In and 2 Zn", "bonds_broken": "4 In–O and 2 Zn–O", "bonds_made": "3 In–O, 1 Ga–O and 4 Zn–O"}, "atoms_within_3.5_Å_xyz": "Cl 0.00 0.00 0.00; Zn 1.55 -1.82 -0.54; Ga -2.34 -0.68 -0.29; In 0.32 -0.36 2.50; O -1.61 -1.25 -1.86; O 1.81 2.02 -0.74; O 1.65 -1.80 1.49; O -2.66 0.94 0.72; O 0.03 1.78 2.52; O 2.60 -0.92 -2.02; Zn 2.41 0.97 -2.24", "its_own_atoms'_wavenumbers_cm⁻¹": [257, 215, 196], "trapped_electrons'_Kohn–Sham_level_from_the_conduction_edge_eV": {"r²SCAN": -0.14, "HSE06": -0.62, "DD-PBE0": -1.33, "HISS": -1.06, "HSE06, relaxed": -0.7}, "formation_energy_eV": {"r²SCAN": 2.84, "HSE06": 2.74, "DD-PBE0": 2.41, "HISS": 2.63, "HSE06, relaxed": 2.69}, "of_which_the_images'_correction_in_r²SCAN_eV": 0.05, "to_add_for_a_free_energy_eV": {"against": "1 bar of Cl₂ and 0.2 bar of O₂"}}], "between_the_charges'_forms_in_r²SCAN_Å": {"+1 and −1": 1.4}, "levels_from_the_conduction_edge_eV": {"(+1/−1)": {"r²SCAN": 1.04, "HSE06": 0.89, "DD-PBE0": 0.57, "HISS": 0.67, "HSE06, relaxed": 0.84}}, "stablest_of_these_charges_at_the_conduction_edge,_before_any_hop": {"r²SCAN": "+1", "HSE06": "+1", "DD-PBE0": "+1", "HISS": "+1", "HSE06, relaxed": "+1"}, "those_methods_agree_on_it": true, "formation_energy_of_this_site's_bare_vacancy,_before_any_settling_elsewhere,_by_charge_eV": {"+2": {"r²SCAN": 2.72, "HSE06": 2.81, "DD-PBE0": 3.51, "HISS": 3.78, "HSE06, relaxed": 2.89}, "0": {"r²SCAN": 3.06, "HSE06": 2.9, "DD-PBE0": 2.94, "HISS": 3.41, "HSE06, relaxed": 2.91}}, "energy_of_filling_it_from_½Cl₂,_with_electrons_at_the_conduction_edge_eV": {"from charge 0 to +1": {"r²SCAN": -2.3, "HSE06": -1.94, "DD-PBE0": -1.66, "HISS": -2.13, "HSE06, relaxed": -1.9}, "from charge +2 to +1": {"r²SCAN": -1.96, "HSE06": -1.85, "DD-PBE0": -2.23, "HISS": -2.5, "HSE06, relaxed": -1.89}}, "if_it_parts_into_that_vacancy_and_a_distant_ion": {"added_ions_compared_in_this_cell": 1, "formation_energy_of_the_lowest_at_−1_eV": {"r²SCAN": -0.49, "HSE06": -0.34, "DD-PBE0": -0.71, "HISS": -0.92, "HSE06, relaxed": -0.39}, "its_sum_with_the_neutral_vacancy's_eV": {"r²SCAN": 2.57, "HSE06": 2.56, "DD-PBE0": 2.23, "HISS": 2.49, "HSE06, relaxed": 2.51}, "that_sum_over_the_searched_form_at_−1_eV": {"r²SCAN": -0.28, "HSE06": -0.18, "DD-PBE0": -0.18, "HISS": -0.14, "HSE06, relaxed": -0.17}, "level_(+1/−1)_with_that_sum,_from_the_conduction_edge_eV": {"r²SCAN": 0.9, "HSE06": 0.8, "DD-PBE0": 0.47, "HISS": 0.6, "HSE06, relaxed": 0.75}}, "notes": ["At charge −1 the ion lies 1.8 Å from its site, so that form may be better seen as an added ion near a neutral vacancy.", "At charge −1, in r²SCAN, the highest filled level lies over the conduction edge or within 0.3 eV of it, so in a larger cell the band may take its electrons.", "In r²SCAN, HSE06, DD-PBE0, HISS and relaxed HSE06 it's a shallow donor here, unless the ion can leave its site behind, and this form at −1 is at most metastable."], "note_on_the_runs": "A run of rough relaxations has up to four, with the time of all and the steps of the longest.", "run_times": ["rough r²SCAN relaxations of a search, in our DFT code, 29 runs (168 atoms): 185 to 2,927 s each on 4 vCPUs (AMD EPYC, Intel Xeon).", "relaxations with a learned potential, and not DFT (168 atoms): 7 s on one shared H100.", "r²SCAN relaxation and single point, in our DFT code, 2 runs (168 atoms): 216 to 229 s each on 8 vCPUs (AMD EPYC).", "single points in HSE06, DD-PBE0, HISS, with the search for lower states, in our DFT code, 2 runs (168 atoms): 57 to 61 s each on one H100.", "HSE06 relaxation and single point, in our DFT code, 2 runs (168 atoms): 36 to 37 s each on one H100.", "r²SCAN force constants by finite differences, in our DFT code, 3 runs (168 atoms): 188 to 251 s each on 8 vCPUs (AMD EPYC).", "the molecule Cl₂ in each method, with its modes, in our DFT code (2 atoms): 277 s on 8 vCPUs (Intel Xeon).", "the molecule O₂ in each method, in our DFT code (2 atoms): 46 s on one H200.", "rough r²SCAN relaxations of a search, in our DFT code (168 atoms): 7 s on one H200.", "r²SCAN relaxation and single point, in our DFT code (168 atoms): 14 s on one H200.", "single points in HSE06, DD-PBE0, HISS, with the search for lower states, in our DFT code (168 atoms): 46 s on one H200.", "HSE06 relaxation and single point, in our DFT code (168 atoms): 28 s on one H200.", "single points in r²SCAN, HSE06, DD-PBE0, HISS, with the search for lower states, in our DFT code (168 atoms): 146 s on one H200.", "single points in HSE06, with the search for lower states, in our DFT code (168 atoms): 36 s on one H200."]}